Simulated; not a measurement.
{"formula": "Ca2TaVO6", "space_group": "P2_1/c", "property": "infrared spectrum", "method": {"name": "r²SCAN+U (U = 1 eV on V), from the harmonic vibrations at Γ and the Born charges, with those charges from Berry phases, and with the electronic permittivity in HSE06", "program": "dft", "known_error": "In our tests of r²SCAN on 200 measured infrared and Raman lines of 41 crystals, half of the frequencies were within 1.6% and nine in ten within 7%, soft ones worst, but no intensity was compared with a measurement; none of those tests was on a magnet."}, "notes": ["In our tests HSE06's electronic permittivity was 5% below the measured one in MnO, and 7 to 25% below PBEsol+U's in four oxides.", "By symmetry, the optical modes are 12Ag + 12Bg, seen in Raman spectra alone; and 17Au + 16Bu, seen in infrared spectra alone.", "Only a few kinds of bond are examined in naming a mode's motion, so it may also stretch others.", "The magnetic order has less symmetry than the atoms, and the modes are averaged over its domains, so any splitting that it causes is left out.", "The lines are at their harmonic, transverse frequencies. Stability away from Γ wasn't calculated. Intensities are areas, averaged over directions and for a mole of the formula as it's written. A relative one has the largest as 100, and is null where symmetry forbids the line. Brackets give the direction of the field that is absorbed. Only the main shares of the kinetic energy are given.", "The values leave out spin–orbit coupling.", "The remaining notes are on the crystal's structure and ground state.", "In our tests on oxides, the gap in r²SCAN with a U missed measured ones by 0.5 eV on average, and was about as often too wide as too narrow.", "r²SCAN+U can choose the wrong magnetic order, or give one to a crystal that really has none."], "caution": "Some of these results are doubtful; see the notes after them.", "values": {"infrared_active_lines": 33, "strongest_line_cm-1": 250, "its_intensity_km_per_mol": 1529, "total_intensity_km_per_mol": 12356, "highest_polar_longitudinal_frequency_cm-1": 783, "lines": [{"frequency_cm-1": 96, "symmetry": "Au (∥ b)", "relative_intensity": 0, "raman_active": false, "kinetic_energy": "Ta 67%"}, {"frequency_cm-1": 109, "symmetry": "Bu (⊥ b)", "relative_intensity": 1, "raman_active": false, "kinetic_energy": "Ta 73%"}, {"frequency_cm-1": 142, "symmetry": "Au (∥ b)", "relative_intensity": 0, "raman_active": false, "kinetic_energy": "Ta 77%"}, {"frequency_cm-1": 146, "symmetry": "Au (∥ b)", "relative_intensity": 0, "raman_active": false, "kinetic_energy": "Ca 72%"}, {"frequency_cm-1": 154, "symmetry": "Ag", "relative_intensity": null, "raman_active": true, "kinetic_energy": "O 77%, Ca 23%"}, {"frequency_cm-1": 167, "symmetry": "Bu (⊥ b)", "relative_intensity": 16, "raman_active": false, "kinetic_energy": "Ca 52%, O 30%, V 18%"}, {"frequency_cm-1": 172, "symmetry": "Ag", "relative_intensity": null, "raman_active": true, "kinetic_energy": "Ca 93%"}, {"frequency_cm-1": 178, "symmetry": "Bu (⊥ b)", "relative_intensity": 15, "raman_active": false, "kinetic_energy": "Ca 64%"}, {"frequency_cm-1": 179, "symmetry": "Au (∥ b)", "relative_intensity": 0, "raman_active": false, "kinetic_energy": "Ca 60%, V 19%"}, {"frequency_cm-1": 180, "symmetry": "Bg", "relative_intensity": null, "raman_active": true, "kinetic_energy": "Ca 83%, O 17%"}, {"frequency_cm-1": 192, "symmetry": "Ag", "relative_intensity": null, "raman_active": true, "kinetic_energy": "Ca 89%"}, {"frequency_cm-1": 196, "symmetry": "Bg", "relative_intensity": null, "raman_active": true, "kinetic_energy": "O 89%"}, {"frequency_cm-1": 203, "symmetry": "Bu (⊥ b)", "relative_intensity": 10, "raman_active": false, "kinetic_energy": "Ca 64%, O 16%, Ta 15%"}, {"frequency_cm-1": 207, "symmetry": "Bg", "relative_intensity": null, "raman_active": true, "kinetic_energy": "O 92%"}, {"frequency_cm-1": 218, "symmetry": "Au (∥ b)", "relative_intensity": 20, "raman_active": false, "kinetic_energy": "Ca 70%"}, {"frequency_cm-1": 221, "symmetry": "Bg", "relative_intensity": null, "raman_active": true, "kinetic_energy": "Ca 86%"}, {"frequency_cm-1": 235, "symmetry": "Au (∥ b)", "relative_intensity": 25, "raman_active": false, "kinetic_energy": "O 45%, V 37%"}, {"frequency_cm-1": 241, "symmetry": "Bg", "relative_intensity": null, "raman_active": true, "kinetic_energy": "Ca 87%"}, {"frequency_cm-1": 250, "symmetry": "Bu (⊥ b)", "relative_intensity": 100, "raman_active": false, "kinetic_energy": "O 49%, Ta 31%, V 17%"}, {"frequency_cm-1": 254, "symmetry": "Ag", "relative_intensity": null, "raman_active": true, "kinetic_energy": "Ca 76%, O 24%"}, {"frequency_cm-1": 254, "symmetry": "Bu (⊥ b)", "relative_intensity": 82, "raman_active": false, "kinetic_energy": "O 55%, Ta 30%"}, {"frequency_cm-1": 268, "symmetry": "Au (∥ b)", "relative_intensity": 3, "raman_active": false, "kinetic_energy": "O 76%"}, {"frequency_cm-1": 279, "symmetry": "Au (∥ b)", "relative_intensity": 37, "raman_active": false, "kinetic_energy": "O 84%"}, {"frequency_cm-1": 285, "symmetry": "Bu (⊥ b)", "relative_intensity": 1, "raman_active": false, "kinetic_energy": "O 59%, Ca 24%"}, {"frequency_cm-1": 285, "symmetry": "Ag", "relative_intensity": null, "raman_active": true, "kinetic_energy": "O 95%"}, {"frequency_cm-1": 296, "symmetry": "Au (∥ b)", "relative_intensity": 3, "raman_active": false, "kinetic_energy": "O 42%, V 37%, Ta 19%"}, {"frequency_cm-1": 312, "symmetry": "Au (∥ b)", "relative_intensity": 59, "raman_active": false, "kinetic_energy": "O 71%, V 19%"}, {"frequency_cm-1": 313, "symmetry": "Bu (⊥ b)", "relative_intensity": 9, "raman_active": false, "kinetic_energy": "O 55%, V 29%"}, {"frequency_cm-1": 322, "symmetry": "Ag", "relative_intensity": null, "raman_active": true, "kinetic_energy": "O 90%"}, {"frequency_cm-1": 324, "symmetry": "Au (∥ b)", "relative_intensity": 3, "raman_active": false, "kinetic_energy": "O 37%, Ca 33%, V 21%"}, {"frequency_cm-1": 331, "symmetry": "Bu (⊥ b)", "relative_intensity": 2, "raman_active": false, "kinetic_energy": "O 68%, V 18%"}, {"frequency_cm-1": 334, "symmetry": "Bg", "relative_intensity": null, "raman_active": true, "kinetic_energy": "O 83%, Ca 17%"}, {"frequency_cm-1": 348, "symmetry": "Bu (⊥ b)", "relative_intensity": 46, "raman_active": false, "kinetic_energy": "V 54%, O 35%", "motion": "stretches V–O"}, {"frequency_cm-1": 359, "symmetry": "Ag", "relative_intensity": null, "raman_active": true, "kinetic_energy": "O 97%"}, {"frequency_cm-1": 366, "symmetry": "Au (∥ b)", "relative_intensity": 26, "raman_active": false, "kinetic_energy": "V 51%, O 42%"}, {"frequency_cm-1": 370, "symmetry": "Bu (⊥ b)", "relative_intensity": 42, "raman_active": false, "kinetic_energy": "V 47%, O 39%"}, {"frequency_cm-1": 380, "symmetry": "Bu (⊥ b)", "relative_intensity": 47, "raman_active": false, "kinetic_energy": "O 76%, V 20%"}, {"frequency_cm-1": 385, "symmetry": "Bg", "relative_intensity": null, "raman_active": true, "kinetic_energy": "O 95%"}, {"frequency_cm-1": 430, "symmetry": "Au (∥ b)", "relative_intensity": 4, "raman_active": false, "kinetic_energy": "O 61%, V 28%"}, {"frequency_cm-1": 432, "symmetry": "Bu (⊥ b)", "relative_intensity": 3, "raman_active": false, "kinetic_energy": "O 58%, V 25%"}, {"frequency_cm-1": 445, "symmetry": "Bg", "relative_intensity": null, "raman_active": true, "kinetic_energy": "O 99%"}, {"frequency_cm-1": 445, "symmetry": "Ag", "relative_intensity": null, "raman_active": true, "kinetic_energy": "O 100%"}, {"frequency_cm-1": 455, "symmetry": "Ag", "relative_intensity": null, "raman_active": true, "kinetic_energy": "O 100%"}, {"frequency_cm-1": 479, "symmetry": "Bg", "relative_intensity": null, "raman_active": true, "kinetic_energy": "O 99%"}, {"frequency_cm-1": 496, "symmetry": "Au (∥ b)", "relative_intensity": 2, "raman_active": false, "kinetic_energy": "O 72%, V 22%"}, {"frequency_cm-1": 529, "symmetry": "Au (∥ b)", "relative_intensity": 10, "raman_active": false, "kinetic_energy": "O 96%", "motion": "stretches Ta–O"}, {"frequency_cm-1": 531, "symmetry": "Bu (⊥ b)", "relative_intensity": 12, "raman_active": false, "kinetic_energy": "O 98%", "motion": "stretches Ta–O and V–O"}, {"frequency_cm-1": 542, "symmetry": "Au (∥ b)", "relative_intensity": 20, "raman_active": false, "kinetic_energy": "O 98%", "motion": "stretches Ta–O and V–O"}, {"frequency_cm-1": 560, "symmetry": "Bu (⊥ b)", "relative_intensity": 89, "raman_active": false, "kinetic_energy": "O 99%", "motion": "stretches Ta–O and V–O"}, {"frequency_cm-1": 573, "symmetry": "Au (∥ b)", "relative_intensity": 59, "raman_active": false, "kinetic_energy": "O 96%", "motion": "stretches Ta–O and V–O"}, {"frequency_cm-1": 576, "symmetry": "Bu (⊥ b)", "relative_intensity": 60, "raman_active": false, "kinetic_energy": "O 98%", "motion": "stretches Ta–O and V–O"}, {"frequency_cm-1": 587, "symmetry": "Ag", "relative_intensity": null, "raman_active": true, "kinetic_energy": "O 100%", "motion": "stretches Ta–O and V–O"}, {"frequency_cm-1": 608, "symmetry": "Bg", "relative_intensity": null, "raman_active": true, "kinetic_energy": "O 100%", "motion": "stretches Ta–O and V–O"}, {"frequency_cm-1": 621, "symmetry": "Ag", "relative_intensity": null, "raman_active": true, "kinetic_energy": "O 100%", "motion": "stretches Ta–O and V–O"}, {"frequency_cm-1": 747, "symmetry": "Bg", "relative_intensity": null, "raman_active": true, "kinetic_energy": "O 99%", "motion": "stretches Ta–O and V–O"}, {"frequency_cm-1": 798, "symmetry": "Bg", "relative_intensity": null, "raman_active": true, "kinetic_energy": "O 99%", "motion": "stretches Ta–O and V–O"}, {"frequency_cm-1": 817, "symmetry": "Ag", "relative_intensity": null, "raman_active": true, "kinetic_energy": "O 100%", "motion": "stretches Ta–O and V–O"}]}, "structure": {"cell": {"a": 5.443, "b": 5.566, "c": 9.422, "beta": 125.26}, "sites": [["Ca", "4e", 0.2629, 0.0476, 0.7509], ["Ta", "2a", 0, 0, 0], ["V", "2d", 0.5, 0, 0.5], ["O", "4e", 0.1625, 0.0257, 0.25], ["O", "4e", 0.2476, 0.7129, 0.0484], ["O", "4e", 0.3382, 0.2066, 0.0443]], "relaxed_in": "r²SCAN+U (U = 1 eV on V)", "starting_structure": "a calculated one from the Alexandria database"}, "ground_state": {"method": "r²SCAN+U", "program": "dft", "energy_above_hull_meV_per_atom": 0, "magnetic_order": "antiferromagnetic"}, "notes_on_the_results": {"notes": ["The second strongest line, at 560 cm⁻¹, is 89% as strong as the strongest, so a small error could make them change places.", "The Born charges, as means over directions and each element's atoms, are 2.47 for Ca, 7.07 for Ta, 4.02 for V and −2.67 for O. A line's dipole needn't follow from the mean Born charges, since their principal values run from 3.10 to 4.52 for V and from −4.64 to −1.66 for O."]}, "run_times": {"this_property": ["r²SCAN+U finite-difference Γ-point phonons with their ground state (40 atoms, 48 k-points, spin-polarised): 2.2 h on 16 vCPUs (AMD EPYC).", "r²SCAN+U single point with Berry-phase polarisation, 61 runs (40 atoms, 5×5×5 k-mesh, spin-polarised): 1.8 to 5.5 min each on 16 vCPUs (AMD EPYC), summing to 4.0 h.", "HSE06 single point (40 atoms, 16 k-points, spin-polarised): 3.5 h on 16 vCPUs (AMD EPYC).", "HSE06 DFPT permittivity and Born charges with their ground state (40 atoms, 16 k-points, further k-points of its own for the field's response, spin-polarised): 23 min on 32 vCPUs (AMD EPYC).", "Together these used 168 vCPU-hours."]}}